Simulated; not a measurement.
{"material": "amorphous Hf₀.₈Mg₀.₂O₁.₃₁N₀.₃₃ on GaN", "family": "amorphous insulators on GaN and silicon carbide", "design": {"channel": "GaN", "host": "Hf", "guest": "Mg", "share": 0.2, "nitrogen": 0.2}, "what": "one cell of amorphous Hf₀.₈Mg₀.₂O₁.₃₁N₀.₃₃", "formula": "Hf32Mg8N14O51", "method": "Quenched from the melt with the learned potential PET-MAD, which also gave the vibrations, and relaxed with its cell in r²SCAN (our DFT code). The gap with vibrations is from one snapshot, so its difference from the gap at rest is noisy. A gap is at Γ. It passes over one filled level for every 20 anions, and up to as many empty ones that are spread over fewer than ten atoms. The optical permittivity is from r²SCAN in VASP.", "check_against_measurements": {"summary": "Barriers for holes were compared with 18 photoemission values from three groups, mostly of simple oxides on GaN. A change of insulator within one group's values was 0.63 eV off, against 1.03 eV for predicting no change, but among the metal oxides alone it was hardly better than predicting no change. Barriers for electrons failed the same check (1.6 eV off, no better than no change), and oxynitrides, the interface's own dipole and the other properties are unchecked.", "properties": {"barrier for holes": {"bar": "missed, with an error in a change of 0.63 eV, where 0.5 was allowed and predicting no change gives 1.03", "least_change_taken_as_resolved": "0.65 eV"}}, "failed": {"barrier for electrons": "an error in a change of 1.63 eV, against a bar of 0.50 and 1.60 for predicting no change"}}, "known_limit": "Against 12 measured cases on GaN and SiC, ten of this method's conduction edges were within about 0.8 eV, as often high as low. MgO's was about 3 eV too low, and that of an oxide of Al and Ti 1.5 eV too high. So a change in the barrier for electrons between insulators was no better than predicting none.", "caveats": ["By our own rule, a cell is partly crystallised if its cations' strongest Bragg peak is over half a perfect crystal's. Glassy ones have 0.15 to 0.4 of it, and some lie between.", "The hybrid's gaps of these glasses can miss those of real films by about 2 eV either way. Silica's is 9.9 eV against a measured 8.9 (Afanas'ev and Stesmans, 2000), and MgO's barriers on GaN are 2.3 eV for holes and 0.1 for electrons, against a measured 1.2 and 2.8 (Supardan and colleagues, 2019)."], "quench_ps": 14.4, "partly_crystallised": false, "density_g_cm3": 8.351, "optical_permittivity_zz": 4.479, "gap_ev": {"r2scan": 3.85, "hse06": 4.717, "dielectric_dependent_pbe0": 5.238, "dielectric_dependent_pbe0_with_vibrations": 5.069}, "cations": {"Hf": {"anions_around": 6.062, "median_bond_angstrom": 2.113}, "Mg": {"anions_around": 4.75, "median_bond_angstrom": 2.026}}, "largest_force_left_ev_angstrom": 0.059, "structure_from_learned_potential": {"lattice_angstrom": [[11.123, 0.0, 0.0], [0.0, 11.123, 0.0], [0.0, 0.0, 11.123]], "sites_fractional": [["Hf", 0.0209, 0.0312, 0.4743], ["N", 0.0204, 0.6175, 0.7583], ["Hf", 0.1004, 0.7268, 0.6214], ["Mg", 0.8351, 0.0525, 0.7121], ["Hf", 0.9825, 0.5082, 0.0954], ["Mg", 0.0191, 0.2797, 0.6213], ["O", 0.299, 0.7377, 0.1819], ["Hf", 0.1197, 0.9973, 0.8535], ["Mg", 0.2623, 0.9786, 0.6155], ["O", 0.0087, 0.8561, 0.5197], ["Hf", 0.8494, 0.9983, 0.9706], ["O", 0.102, 0.8405, 0.2268], ["N", 0.5629, 0.799, 0.1381], ["O", 0.4323, 0.9853, 0.6075], ["O", 0.8993, 0.3603, 0.7544], ["O", 0.1838, 0.3622, 0.6868], ["O", 0.8727, 0.881, 0.7688], ["Hf", 0.4514, 0.4183, 0.3273], ["N", 0.4676, 0.4568, 0.5155], ["N", 0.0109, 0.8873, 0.9711], ["Mg", 0.1175, 0.445, 0.3203], ["Hf", 0.1726, 0.3168, 0.0615], ["O", 0.6323, 0.2469, 0.7755], ["Hf", 0.5975, 0.605, 0.4775], ["Hf", 0.1659, 0.8024, 0.0595], ["O", 0.5661, 0.3315, 0.0119], ["Hf", 0.7389, 0.7237, 0.1323], ["O", 0.2607, 0.6226, 0.7042], ["O", 0.8802, 0.6427, 0.037], ["O", 0.4767, 0.7088, 0.5741], ["O", 0.6199, 0.2181, 0.5471], ["N", 0.8232, 0.2436, 0.35], ["Mg", 0.3352, 0.6052, 0.53], ["O", 0.8639, 0.0404, 0.144], ["Hf", 0.9141, 0.2878, 0.9235], ["N", 0.0493, 0.4166, 0.9435], ["Mg", 0.9499, 0.925, 0.2362], ["Hf", 0.5688, 0.3801, 0.6513], ["Hf", 0.8272, 0.4255, 0.3957], ["O", 0.1551, 0.4775, 0.1501], ["O", 0.9525, 0.4901, 0.2828], ["O", 0.0229, 0.2067, 0.0486], ["Hf", 0.5477, 0.1081, 0.683], ["Hf", 0.5034, 0.9494, 0.2345], ["O", 0.5502, 0.7964, 0.8061], ["Hf", 0.8793, 0.523, 0.6713], ["O", 0.8624, 0.9694, 0.4035], ["N", 0.5277, 0.0383, 0.0673], ["Hf", 0.6742, 0.4047, 0.1297], ["O", 0.4903, 0.6033, 0.3271], ["O", 0.4091, 0.6293, 0.9622], ["O", 0.2088, 0.9891, 0.4434], ["O", 0.4088, 0.2534, 0.6487], ["Hf", 0.5793, 0.8815, 0.9641], ["Hf", 0.9334, 0.199, 0.2104], ["O", 0.0464, 0.0711, 0.2966], ["O", 0.6732, 0.01, 0.855], ["N", 0.6971, 0.7664, 0.5369], ["O", 0.1489, 0.2162, 0.4811], ["O", 0.4221, 0.461, 0.1534], ["Hf", 0.2889, 0.2351, 0.7941], ["O", 0.114, 0.6541, 0.9713], ["O", 0.3609, 0.2576, 0.3738], ["O", 0.6392, 0.5734, 0.0994], ["Hf", 0.2487, 0.8369, 0.3378], ["Hf", 0.2271, 0.1485, 0.3082], ["N", 0.681, 0.9935, 0.6177], ["O", 0.4276, 0.843, 0.3711], ["O", 0.9429, 0.4113, 0.5285], ["O", 0.7515, 0.6017, 0.3714], ["O", 0.3201, 0.9978, 0.227], ["Hf", 0.5979, 0.1696, 0.9416], ["N", 0.2594, 0.922, 0.9626], ["Hf", 0.1626, 0.5299, 0.8412], ["Hf", 0.546, 0.8875, 0.5063], ["O", 0.9185, 0.1313, 0.5814], ["Hf", 0.7334, 0.1068, 0.4528], ["N", 0.4312, 0.1289, 0.8572], ["Hf", 0.9276, 0.7347, 0.8853], ["O", 0.5055, 0.484, 0.7796], ["O", 0.2145, 0.7248, 0.4757], ["O", 0.9503, 0.1027, 0.8432], ["Hf", 0.3449, 0.0704, 0.0219], ["O", 0.2499, 0.4737, 0.4275], ["O", 0.7861, 0.6562, 0.7698], ["Hf", 0.4471, 0.6436, 0.1378], ["O", 0.2974, 0.206, 0.1401], ["O", 0.1991, 0.1561, 0.9323], ["O", 0.106, 0.2796, 0.2483], ["N", 0.8485, 0.3761, 0.0884], ["Mg", 0.4483, 0.4527, 0.949], ["O", 0.2869, 0.3836, 0.9149], ["N", 0.6085, 0.0042, 0.3677], ["Hf", 0.2843, 0.3306, 0.5311], ["O", 0.7754, 0.1751, 0.9804], ["O", 0.1507, 0.8742, 0.7156], ["Hf", 0.7095, 0.8175, 0.7178], ["O", 0.1874, 0.1066, 0.7092], ["O", 0.6286, 0.3897, 0.3033], ["N", 0.7553, 0.8324, 0.9842], ["Mg", 0.4392, 0.6546, 0.7753], ["O", 0.9433, 0.6452, 0.5392], ["O", 0.8508, 0.7832, 0.2566], ["Hf", 0.8512, 0.7651, 0.4386], ["O", 0.7107, 0.4809, 0.5772]]}, "structure_after_r2scan": {"lattice_angstrom": [[11.101, -0.098, 0.145], [-0.098, 11.124, -0.065], [0.145, -0.065, 11.144]], "sites_fractional": [["Hf", 0.0192, 0.0335, 0.4762], ["N", 0.0193, 0.6172, 0.7576], ["Hf", 0.098, 0.7287, 0.618], ["Mg", 0.8271, 0.0548, 0.7196], ["Hf", 0.9865, 0.5121, 0.0959], ["Mg", 0.013, 0.2819, 0.6227], ["O", 0.2986, 0.7395, 0.1792], ["Hf", 0.121, 0.9962, 0.8543], ["Mg", 0.2578, 0.9808, 0.6108], ["O", 0.0115, 0.8565, 0.516], ["Hf", 0.8503, 0.9992, 0.9757], ["O", 0.1003, 0.8408, 0.2267], ["N", 0.5653, 0.7996, 0.1403], ["O", 0.4274, 0.9843, 0.6028], ["O", 0.8986, 0.3638, 0.7586], ["O", 0.1807, 0.365, 0.6924], ["O", 0.8745, 0.879, 0.7625], ["Hf", 0.4483, 0.4175, 0.3268], ["N", 0.4658, 0.4561, 0.5172], ["N", 0.0099, 0.8858, 0.9704], ["Mg", 0.1174, 0.4467, 0.3213], ["Hf", 0.1754, 0.3193, 0.0631], ["O", 0.6355, 0.2426, 0.7709], ["Hf", 0.5973, 0.6029, 0.4761], ["Hf", 0.1646, 0.8006, 0.0572], ["O", 0.5706, 0.3314, 0.0077], ["Hf", 0.7401, 0.7232, 0.1332], ["O", 0.2636, 0.6212, 0.7028], ["O", 0.8821, 0.6423, 0.0364], ["O", 0.4765, 0.7099, 0.5696], ["O", 0.6152, 0.2168, 0.5436], ["N", 0.8226, 0.2449, 0.3528], ["Mg", 0.335, 0.607, 0.5277], ["O", 0.8638, 0.0403, 0.1483], ["Hf", 0.916, 0.2887, 0.9266], ["N", 0.0527, 0.4145, 0.9465], ["Mg", 0.9498, 0.9273, 0.2382], ["Hf", 0.5679, 0.3786, 0.6481], ["Hf", 0.8274, 0.426, 0.399], ["O", 0.1578, 0.4797, 0.1511], ["O", 0.9538, 0.4904, 0.2837], ["O", 0.0229, 0.2083, 0.051], ["Hf", 0.5396, 0.109, 0.6781], ["Hf", 0.5042, 0.9514, 0.2342], ["O", 0.5507, 0.7963, 0.8039], ["Hf", 0.8785, 0.5241, 0.6722], ["O", 0.8624, 0.9677, 0.407], ["N", 0.527, 0.0337, 0.0611], ["Hf", 0.6744, 0.4032, 0.1297], ["O", 0.4888, 0.6029, 0.3291], ["O", 0.4228, 0.6328, 0.9659], ["O", 0.2074, 0.9924, 0.4405], ["O", 0.4053, 0.2548, 0.6478], ["Hf", 0.5817, 0.8758, 0.965], ["Hf", 0.9354, 0.2001, 0.2132], ["O", 0.0451, 0.0736, 0.2984], ["O", 0.6837, 0.0061, 0.8592], ["N", 0.6977, 0.7664, 0.5349], ["O", 0.1443, 0.217, 0.4843], ["O", 0.4232, 0.4587, 0.154], ["Hf", 0.2887, 0.2357, 0.7968], ["O", 0.12, 0.65, 0.97], ["O", 0.36, 0.2561, 0.3765], ["O", 0.6413, 0.5715, 0.1041], ["Hf", 0.2465, 0.8383, 0.3348], ["Hf", 0.2266, 0.1498, 0.3076], ["N", 0.6747, 0.993, 0.6176], ["O", 0.4254, 0.8456, 0.3684], ["O", 0.9436, 0.412, 0.5288], ["O", 0.7528, 0.6008, 0.3701], ["O", 0.3194, 0.9992, 0.2256], ["Hf", 0.6017, 0.1686, 0.937], ["N", 0.2582, 0.9213, 0.9595], ["Hf", 0.1594, 0.5261, 0.833], ["Hf", 0.5445, 0.8854, 0.5049], ["O", 0.9138, 0.1312, 0.5859], ["Hf", 0.7335, 0.1061, 0.4539], ["N", 0.4316, 0.1297, 0.8548], ["Hf", 0.9213, 0.7365, 0.8837], ["O", 0.5073, 0.4829, 0.7784], ["O", 0.2157, 0.7254, 0.4738], ["O", 0.9503, 0.1019, 0.847], ["Hf", 0.3454, 0.0692, 0.0213], ["O", 0.2509, 0.4713, 0.4271], ["O", 0.7824, 0.6551, 0.7687], ["Hf", 0.4479, 0.6439, 0.1416], ["O", 0.2977, 0.2064, 0.1395], ["O", 0.2006, 0.1541, 0.9348], ["O", 0.1079, 0.281, 0.2509], ["N", 0.8504, 0.3794, 0.0901], ["Mg", 0.4533, 0.454, 0.9499], ["O", 0.2911, 0.3844, 0.9162], ["N", 0.6105, 0.0025, 0.3667], ["Hf", 0.2815, 0.3316, 0.534], ["O", 0.7745, 0.1763, 0.989], ["O", 0.1498, 0.8742, 0.7137], ["Hf", 0.7106, 0.8172, 0.7144], ["O", 0.1876, 0.1079, 0.7096], ["O", 0.6257, 0.3878, 0.3034], ["N", 0.7576, 0.8281, 0.9828], ["Mg", 0.44, 0.6529, 0.7759], ["O", 0.9424, 0.6455, 0.539], ["O", 0.8501, 0.7841, 0.256], ["Hf", 0.8535, 0.7644, 0.4371], ["O", 0.7109, 0.4796, 0.5738]]}, "run_times": ["r²SCAN and HSE06 on the channel's crystal in our DFT code (4 atoms): 11 s on 16 vCPUs (Intel Xeon).", "melt, quench and vibrations of the glass with PET-MAD, 6 runs (105 atoms): 2,338 to 2,415 s each on 4 vCPUs (AMD EPYC).", "r²SCAN relaxation of the glass in our DFT code, 6 runs (105 atoms): 287 to 803 s each on 16 vCPUs (Intel Xeon).", "levels of the glass in our DFT code, once with HSE06 and twice with dielectric-dependent PBE0, 6 runs (105 atoms): 894 to 1,557 s each on 16 vCPUs (Intel Xeon).", "melt and quench of the insulator on the channel with PET-MAD, 10 runs (292 atoms): 609 to 1,694 s each on 16 vCPUs (AMD EPYC, Intel Xeon).", "r²SCAN relaxation of the stack in our DFT code, 10 runs (382 atoms): 491 to 1,454 s each on 16 vCPUs (Intel Xeon)."]}